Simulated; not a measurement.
{"film": "amorphous In–Zn oxide (In:Zn = 1:3)", "defect": "an oxygen vacancy", "method": "Plane-wave PAW DFT in VASP 6.6.1, with the potentials In_d, Ga_d_GW, Zn, O and H, at 450 eV, in a periodic amorphous cell of about 72 metal atoms, made self-consistent at the one k-point (¼, ¼, ¼). Each run begins with a rough one in PBEsol, which in a charged cell gives a BRMIX warning, as it starts from neutral atoms. Every run is a single point at a structure that r²SCAN relaxed in our DFT code, in a cell that a learned potential had quenched. A defect's structure is a minimum from a search about one site. It needn't be the lowest there, nor its charge the stable one. The cell has one defect for about 100 O, and a uniform background cancels any charge. Its O are matched to the perfect film's by the least movement, which also names any vacant site, and a distance from the defect is from the nearest of that site and its H. r²SCAN and LAK are meta-GGAs, and HSE06 is a screened hybrid. A shift is a core electron's binding energy, as XPS sees it, less its element's mean in the perfect cell. An initial-state shift has no hole, and is that of the depth of r²SCAN's 1s level, for the metals too. A shift with the hole comes from the cost in total energy of taking an electron from one atom's O 1s, In 3d, Ga 2p or Zn 2p shell and out of the cell, while the valence electrons relax, without spin, and the atoms and the other core electrons are held. That cost less the 1s level's depth is set against its mean over eight O, or two atoms of that metal, drawn at random from the perfect cell, and the difference is added to the initial-state shift. A defect's cell is aligned with the perfect one on the levels of the half of the atoms that lie furthest from the defect. The atoms described are any hydroxyl's O, the nearest metal to any H on metal and, where electrons are trapped, the nearby metal or pair of metals whose spheres gain most s electrons in r²SCAN. Beside an H, those must also match the metals that hold the electrons in our DFT code. If that leaves no O or no metal, the most changed one is added, which is that within 4 Å whose 1s level the defect moves most, up or down. In, Ga and Zn count as bonded to O within 2.65, 2.35 and 2.5 Å, and to H within 2.45, 2.2 and 2.25, and H to O within 1.3.", "film's_making": "The film is modelled by 7 cubic, periodic and stoichiometric cells of 153 atoms, with no surface and no hydrogen of their own. A learned potential cooled each from a melt, at 30 K/ps from 1,900 to 700 K, at no pressure. Most compositions were cooled more slowly, but those like this one then tend to crystallise. 3 more of this film's cells were dropped for beginning to crystallise. r²SCAN relaxed the cells to zero pressure, though a cube keeps a shear stress of about 1 GPa, and aged them: it put a vacancy (neutral, and +2) or a proton at each O, or a hydride beside each metal atom, relaxed, undid that and relaxed again, and kept any form that was over 0.04 eV lower with no O–O or metal–metal bond. A wider search can still find lower ones. A sputtered or ALD film isn't made so, and its structure may differ.", "known_errors": "An initial-state shift can have the wrong sign beside a defect: in our first 450 or so defects, r²SCAN's hole added 0.4 to 1.0 eV at a hydroxyl, and took 0.3 to 1.0 eV from a metal with trapped electrons, 0.2 ± 0.1 from a hydride's metal and 0.1 ± 0.2 from an O beside a vacancy. Beside a charged defect that was alone, with no free carriers, the shifts would be roughly 0.2 eV higher for each positive charge and lower for each negative one, which can be 100% of them, and that isn't added. The few drawn atoms leave the zero of the shifts with a hole unsure by about 0.04 eV, or 8% of a shift of 0.5 eV. In five defects' cells, a cutoff of 600 eV or four k-points moved r²SCAN's shifts by at most 0.01 eV, or 2% of their mean size. Between gases, such shifts were within about 5% of those of PySCF with all electrons, though each metal had only two or three gases. No larger cell was tried, and no second code has repeated a film.", "lab_check": "Against hydroxyls' measured O 1s shifts in eight crystalline hydroxides and oxyhydroxides, r²SCAN's were 14% (0.16 eV) off on average, mostly too small, which passes our bar of 25%. LAK's and HSE06's were 12% off. In amorphous InGaZnO₄, ZnGa₂O₄ and ZnAl₂O₄, seven separations of O 1s from a metal's line, less the same in that metal's own oxide, were 92% (0.23 eV) off in r²SCAN, which misses that bar, though the sources themselves scatter by 0.1 to 0.3 eV. The shifts of metal–metal bonds in GaSe and InSe had the right sign and were 33% too small, but are too few for a test. No shift at a vacancy or a hydride was checked.", "series": "XPS shifts: oxygen vacancies in amorphous In–Zn oxide (In:Zn = 1:3)", "cell": {"name": "cell 4, site 120", "atoms_with_no_defect": "In18 Zn54 O81", "side_Å": 12.36, "film's_density_g/cm³": 6.03}, "charge": "0", "metals_about_the_vacant_site_in_the_perfect_film": "In2Zn2", "atoms_within_4_Å_of_the_defect_or_described_below,_by_their_numbers_in_this_cell,_xyz_in_Å": "the vacant site: 0.00 0.00 0.00; In 6: -0.57 -0.32 -1.62; Zn 71: -0.75 2.21 -0.25; In 0: 2.41 -0.41 -0.43; Zn 30: 0.52 0.67 2.49; O 76: 1.53 -0.04 -2.30; O 151: 2.30 0.49 1.48; O 75: 0.08 2.36 1.54; O 136: -2.55 -1.34 0.87; O 94: -0.78 -2.52 -1.48; Zn 38: -1.16 -2.04 2.07; Zn 22: 1.20 1.96 -2.26; O 112: -2.77 -0.43 -1.65; Zn 65: -3.23 0.43 0.26; O 74: -0.10 -0.96 3.18; O 118: 2.24 -2.46 -0.04; O 140: -0.83 1.80 -2.71; Zn 56: 2.05 2.50 1.21; O 114: 2.43 2.38 -0.68; Zn 67: 0.52 -3.48 -0.41; O 86: -2.72 2.23 -0.54; In 3: -2.82 -2.44 -0.92; O 142: -0.45 -3.66 1.24; O 85: -0.65 -1.01 -3.77", "about_this_form": ["In r²SCAN this form's highest filled level lies over the conduction edge or within 0.3 eV of it, so in a larger cell the band may take its electrons.", "The film doesn't go back once this defect is undone, so its changes include a lasting rearrangement.", "In 0 gains under 0.2 e of Bader charge in our DFT code's r²SCAN, or a tenth of the two trapped electrons, so it isn't counted as sharing them."], "atoms": [{"line": "O 1s of atom 86", "is": "the most changed O within 4 Å", "neighbours_(and_how_many_O_each_metal_has)": "Zn at 1.99 Å (4 O), Zn at 2.04 Å (5 O), Zn at 2.05 Å (5 O), In at 2.14 Å (5 O)", "from_the_defect_Å": 3.56, "in_the_perfect_film": "Zn at 1.91 Å (3 O), Zn at 2.06 Å (5 O), Zn at 2.13 Å (5 O), In at 2.16 Å (5 O)", "moved_from_there_Å": 0.12, "initial-state_shift_in_r²SCAN_eV": -0.01, "of_which_the_change_from_the_perfect_film_eV": -0.45, "shift_with_the_hole_eV": {"r²SCAN": -0.18, "LAK": -0.24, "HSE06": -0.24}}, {"line": "In 3d of atom 6", "is": "a metal with a share of the trapped electrons", "neighbours": "O at 2.20, 2.21, 2.23, 2.26 and 2.39 Å; nearest metal Zn at 2.88 Å", "from_the_defect_Å": 1.75, "in_the_perfect_film": "O at 2.12, 2.13, 2.17, 2.18, 2.22 and 2.26 Å; nearest metal Zn at 3.10 Å", "moved_from_there_Å": 0.41, "s_electrons_gained_in_r²SCAN": 0.12, "initial-state_shift_in_r²SCAN_eV": 0.18, "of_which_the_change_from_the_perfect_film_eV": 0.23, "shift_with_the_hole_eV": {"r²SCAN": -0.59, "LAK": -0.61, "HSE06": -0.7}}, {"line": "In 3d of atom 0", "is": "a metal that gains s electrons but holds little of the trapped ones", "neighbours": "O at 2.10, 2.10, 2.11 and 2.11 Å; nearest metal Zn at 2.95 Å", "from_the_defect_Å": 2.48, "in_the_perfect_film": "O at 2.08, 2.14, 2.16, 2.17, 2.30 and 2.41 Å; nearest metal Zn at 3.11 Å", "moved_from_there_Å": 0.31, "s_electrons_gained_in_r²SCAN": 0.06, "initial-state_shift_in_r²SCAN_eV": 0.43, "of_which_the_change_from_the_perfect_film_eV": 0.57, "shift_with_the_hole_eV": {"r²SCAN": 0.09, "LAK": 0.07, "HSE06": 0.1}}], "other_atoms_within_4_Å": {"columns": "the atom (and its neighbours), its distance from the defect in Å, its initial-state shift in r²SCAN, and the change in that from the perfect film, in eV", "rows": ["Zn 71 (4 O, was 3 O) 2.35 0.57 -0.64", "Zn 30 (4 O) 2.63 -0.18 0.07", "O 76 (In3Zn) 2.76 0.14 0.12", "O 151 (In2Zn2) 2.78 0.16 0.10", "O 75 (InZn3) 2.82 -0.01 -0.18", "O 136 (InZn3) 3.01 -0.47 -0.27", "O 94 (In2Zn2) 3.02 0.23 -0.06", "Zn 38 (4 O) 3.13 -0.46 -0.43", "Zn 22 (4 O) 3.23 0.62 0.04", "O 112 (In3Zn) 3.25 -0.27 -0.13", "Zn 65 (5 O) 3.27 -0.59 -0.37", "O 74 (Zn3, was Zn4) 3.32 -0.48 -0.18", "O 118 (InZn3) 3.32 0.46 0.11", "O 140 (In3Zn2, was In3Zn) 3.35 0.32 -0.38", "Zn 56 (4 O) 3.45 0.06 -0.04", "O 114 (Zn4, was InZn3) 3.47 0.15 0.00", "Zn 67 (4 O) 3.55 -0.33 -0.29", "In 3 (5 O) 3.84 -0.10 -0.20", "O 142 (Zn4) 3.89 -0.38 -0.22", "O 85 (In2Zn2) 3.96 -0.09 -0.17"]}, "initial-state_shifts_in_r²SCAN_of_the_cell's_80_O": {"mean_change_from_the_perfect_film_of_the_13_within_4_Å_eV": -0.13, "greatest_eV": {"here": 0.46, "at_the_same_sites_in_the_perfect_film": 0.7}, "number_over_+0.8_eV": {"here": 0, "at_the_same_sites_in_the_perfect_film": 0}}, "mean_seconds_for_one_hole_on_16_vCPUs,_with_the_last_two_starting_from_r²SCAN's_orbitals": {"the start in PBEsol": 173, "r²SCAN": 310, "LAK": 460, "HSE06": 1991}, "run_times": ["r²SCAN ground state, with core levels and field gradients, in VASP, 2 runs (152 to 153 atoms): 417 to 480 s each on 16 vCPUs (AMD EPYC, Intel Xeon).", "single points with a core hole in r²SCAN, then LAK, then HSE06, in VASP, 3 runs (152 atoms): 2,693 to 3,217 s each on 16 vCPUs (AMD EPYC, Intel Xeon).", "LAK ground state, with core levels and field gradients, in VASP (152 atoms): 838 s on 16 vCPUs (Intel Xeon).", "HSE06 ground state, with core levels and field gradients, in VASP (152 atoms): 2,770 s on 16 vCPUs (Intel Xeon)."]}